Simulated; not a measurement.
{"formula": "Ba2GdInSe5", "space_group": "Cmc2_1", "property": "relaxed structure and ground state", "method": {"name": "r²SCAN", "program": "dft", "in_general": "The crystal is relaxed with density functional theory in a plane-wave PAW code, using r²SCAN, a meta-GGA functional, with spin. DFT starts from a learned potential's guess (PET-MAD or PET-OMat) where that lies near the starting structure, and from the starting structure too where the guess goes far. A few collinear magnetic orders are tried wherever a moment survives, and the relaxation keeps the starting symmetry unless such an order lowers it. All this is at 0 K, for perfectly ordered crystals, without zero-point energy, spin–orbit coupling, a Hubbard U or long-range dispersion forces."}, "values": {"volume_Å3_per_atom": 30.62, "density_g_per_cm3": 5.67, "formation_energy_eV_per_atom": -1.916, "cohesive_energy_eV_per_atom": 4.49, "band_gap_eV": 1.6, "least_direct_gap_eV": 1.6, "magnetic_order": "antiferromagnetic", "net_spin_moment_μB_per_formula_unit": 0.0, "largest_atomic_spin_moment_μB": 6.98}, "structure": {"cell": {"a": 4.306, "b": 19.066, "c": 13.428}, "sites": [["Ba", "4a", 0, 0.1171, 0], ["Ba", "4a", 0, 0.1312, 0.3664], ["Gd", "4a", 0, 0.2104, 0.6625], ["In", "4a", 0, 0.4465, 0.2448], ["Se", "4a", 0, 0.0494, 0.6327], ["Se", "4a", 0, 0.2911, 0.0215], ["Se", "4a", 0, 0.3134, 0.3121], ["Se", "4a", 0, 0.3559, 0.6803], ["Se", "4a", 0, 0.4957, 0.9142]], "relaxed_in": "r²SCAN", "starting_structure": "a measured one from the Crystallography Open Database", "before_relaxation": {"space_group": "Cmc2_1", "cell": {"a": 4.269, "b": 18.79, "c": 13.269}, "sites": [["Ba", "4a", 0, 0.1166, 0], ["Ba", "4a", 0, 0.1319, 0.3678], ["Gd", "4a", 0, 0.2109, 0.664], ["In", "4a", 0, 0.4485, 0.2447], ["Se", "4a", 0, 0.0491, 0.6321], ["Se", "4a", 0, 0.2909, 0.0217], ["Se", "4a", 0, 0.3138, 0.314], ["Se", "4a", 0, 0.3581, 0.6814], ["Se", "4a", 0, 0.495, 0.9157]]}}, "measured": ["Measured at 153 K: a = 4.269 Å, b = 18.790 Å and c = 13.269 Å (Yin et al., Inorganic Chemistry, 2012; COD 4329521). The relaxed volume is 3.6% larger. In the measured cell, the relaxed fractional coordinates put every atom within 0.05 Å of its measured place."], "notes_on_the_results": {"notes": ["Relaxed Ba₂GdInSe₅: space group Cmc2_1, 18 atoms in the primitive cell, 30.62 Å³ per atom, 5.67 g/cm³", "Neighbours: Ba1 and Ba2 have 8 Se at 3.28 to 3.90 Å [more Se from 4.66 Å]. Gd has 6 Se at 2.78 to 3.09 Å [GdSe₆ octahedron, uneven bonds, angles 84 to 97°]. In has 4 Se (1 at 2.53, 2 at 2.63 and 1 at 2.69 Å) [InSe₄, with angles of 96, 103, 110 and 120°]. Se1 has 2 In at 2.63 Å (110° apart), 1 Gd at 3.09 Å and 2 Ba at 3.64 and 3.90 Å. Se2 has 2 Gd at 2.87 Å (97° apart) and 3 Ba (1 at 3.33 and 2 at 3.34 Å). Se3 has 1 In at 2.69 Å, 2 Gd at 2.98 Å and 3 Ba (1 at 3.55 and 2 at 3.57 Å). Se4 has 1 Gd at 2.78 Å and 4 Ba (2 at 3.28 and 2 at 3.31 Å). Se5 has 1 In at 2.53 Å and 4 Ba (2 at 3.30 and 2 at 3.36 Å). The shortest Gd–In distance is 3.85 Å.", "Formation energy: −1.916 eV per atom, from bcc Ba (space group Im-3m), ferromagnetic hcp Gd (space group P6_3/mmc), tetragonal In (space group I4/mmm) and trigonal Se (space group P3_121).", "Magnetism: antiferromagnetic, with no net moment. Spins are opposed in all of the Gd–Gd pairs at 4.31 Å. The spins form (110) layers 1.8 to 2.4 Å apart, two up and two down. The moments within atomic spheres, whose radii are about 0.4 of each atom's shortest bond and so grow with it, are Gd ±6.98 μB.", "This is the lowest state found from seven collinear starts. On the structure relaxed from parallel spins, rougher runs with fewer k-points give the states these energies in meV per Gd, by the share of Gd–Gd pairs that are opposed: this order (all at 4.31 Å, half at 7.21 Å and half at 9.77 Å), −1.0; none at 4.31 Å, all at 7.21 Å and none at 9.77 Å, −0.1; none at 4.31 Å, half at 7.21 Å and all at 9.77 Å, −0.1; none at 4.31 Å, all at 7.21 Å and all at 9.77 Å, −0.1; parallel, 0. With the full k-points, and relaxed only where that promised a gain, this state lies 0.9 meV per Gd below parallel spins. Relaxing this order promised next to no gain, so its structure is the one to which the parallel start relaxed. The list leaves out further states, from 0.0 up.", "Band gap (r²SCAN): 1.60 eV, direct. That is in the zone of the magnetic cell, which is twice as large as the crystal's primitive cell and folds its bands."]}, "run_times": {"this_calculation": ["r²SCAN single point, 7 runs (spin-polarised): from 18 s (18 atoms, 10 k-points, light settings) to 50 s (18 atoms, 20 k-points) on 4 vCPUs, summing to 3.5 min.", "r²SCAN single point, 6 runs (spin-polarised): from 23 s (36 atoms, 10 k-points, light settings) to 96 s (36 atoms, 40 k-points) on 16 vCPUs, summing to 4.0 min.", "r²SCAN relaxation (18 atoms, 20 k-points, spin-polarised, 5 steps): 43 s on 16 vCPUs (AMD EPYC).", "r²SCAN single point with band energies, 2 runs (36 atoms, 40 k-points, spin-polarised): 91 s (bands at 7 k-points) and 3.9 min (bands at 64 k-points) on 16 vCPUs (AMD EPYC).", "Together these used 3.0 vCPU-hours."]}}